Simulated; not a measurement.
{"formula": "Nb3VMo4", "space_group": "Pmmm", "property": "relaxed structure and formation energy", "method": {"name": "r²SCAN", "program": "dft", "known_error": "On alloys and other crystals with few anions or none in our tests, it missed measured formation enthalpies by 0.05 eV per atom and volumes by 1.5% on average. Its competing phases and elements may have used any of our builds. Put on one zero, their energies agreed within 0.13 meV per atom in nine of ten, but about one magnetic run in fifty ended in another state."}, "notes": ["A learned potential took the relaxation's first steps, and DFT finished it. No distortion of lower symmetry was looked for, except any that an order of spins or orbitals brings, so the crystal may be unstable against one.", "The hull is built from a list of measured and predicted phases of these elements, in the same method. Most of those were relaxed by a learned potential and then loosely by DFT, which in a few left the potential's cell as it was.", "In our tests the cohesive energies of 22 transition metals missed by 0.4 eV per atom on average, and a compound carries its elements' errors in proportion.", "The states at the Fermi level are averaged over about 0.1 eV.", "A label such as Nb1 counts that element's sites, in the structure's order.", "The formation energy is relative to bcc Nb, bcc V and bcc Mo.", "Our list of phases has no other structure of this formula, so none was compared."], "values": {"formation_energy_eV_per_atom": -0.105, "energy_above_hull_meV_per_atom": 25, "cohesive_energy_eV_per_atom": 5.92, "band_gap_eV": 0.0, "states_at_fermi_level_per_eV_per_atom": 0.58, "unenhanced_sommerfeld_coefficient_mJ_per_K2_per_mol_of_atoms": 1.37, "density_g_per_cm3": 9.2, "volume_Å3_per_atom": 16.1, "magnetic_order": "none", "dimensions_of_bonding": 3, "is_polar": false, "nearest_neighbours_Å": {"V–Mo": 2.69, "Nb–Mo": 2.71}, "neighbours": {"Nb1": "8 Mo (4 at 2.76 and 4 at 2.82 Å) and 6 Nb (2 at 3.19 and 4 at 3.21 Å)", "Nb2": "8 Mo (2 at 2.71, 4 at 2.76 and 2 at 2.79 Å), 2 V at 3.15 Å and 4 Nb (2 at 3.19 and 2 at 3.21 Å)", "V": "8 Mo (4 at 2.69 and 4 at 2.76 Å), 4 Nb at 3.15 Å and 2 V at 3.19 Å", "Mo1": "8 Nb (4 at 2.76 and 4 at 2.79 Å) and 6 Mo (2 at 3.19 and 4 at 3.23 Å)", "Mo2": "4 Nb at 2.71 Å, 4 V at 2.76 Å and 6 Mo (4 at 3.12 and 2 at 3.19 Å)", "Mo3": "2 V at 2.69 Å, 6 Nb (4 at 2.76 and 2 at 2.82 Å) and 6 Mo (2 at 3.12, 2 at 3.19 and 2 at 3.23 Å)"}, "lowest_mixture_of_other_formulas": [{"formula": "NbMo", "space_group": "Pm-3m", "share_of_atoms": 0.75, "formation_energy_eV_per_atom": -0.13, "structure_is_from": "OQMD"}, {"formula": "VMo", "space_group": "Pm-3m", "share_of_atoms": 0.25, "formation_energy_eV_per_atom": -0.13, "structure_is_from": "OQMD"}], "energy_above_that_mixture_meV_per_atom": 25}, "structure": {"cell": {"a": 3.189, "b": 4.503, "c": 8.973}, "sites": [["Nb", "1a", 0, 0, 0], ["Nb", "2r", 0, 0.5, 0.2551], ["V", "1c", 0, 0, 0.5], ["Mo", "1f", 0.5, 0.5, 0], ["Mo", "1h", 0.5, 0.5, 0.5], ["Mo", "2s", 0.5, 0, 0.2588]], "relaxed_in": "r²SCAN", "before_relaxation": {"source": "a calculated one from the Alexandria database", "space_group": "Pmmm", "cell": {"a": 3.194, "b": 4.539, "c": 9.031}, "sites": [["Nb", "1a", 0, 0, 0], ["Nb", "2r", 0, 0.5, 0.2549], ["V", "1c", 0, 0, 0.5], ["Mo", "1f", 0.5, 0.5, 0], ["Mo", "1h", 0.5, 0.5, 0.5], ["Mo", "2s", 0.5, 0, 0.2587]]}}, "notes_on_the_results": {"notes": ["The relaxed crystal is itself among the listed phases, one from Alexandria.", "No lower state came from starting with parallel or opposed spins."]}, "run_times": {"relaxation_and_ground_state": ["The learned potential PET-OMat, first guess at the structure, which DFT may not use (8 atoms): 7 s on 4 vCPUs (AMD EPYC).", "r²SCAN single point, 10 runs (8 atoms): from 8 s (270 k-points, light settings) to 20 s (704 k-points) on 4 vCPUs (AMD EPYC), summing to 2.0 min.", "r²SCAN single point, 5 runs (16 atoms, spin-polarised, light settings): from 13 s to 17 s (both of those: 120 k-points) on 16 vCPUs, summing to 73 s.", "r²SCAN relaxation, 2 runs (8 atoms, 4 steps): 8 s (288 k-points) and 13 s (704 k-points) on 16 vCPUs (AMD EPYC).", "r²SCAN single point with band energies (8 atoms, 324 k-points, bands at 296 k-points): 10 s on 16 vCPUs (AMD EPYC).", "Together these used 36 vCPU-minutes."]}}